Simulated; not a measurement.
{"material": "amorphous Hf₅₇Ta₂₂Nb₁₃Al₈ oxide", "family": "amorphous high-κ oxides", "design": {"base": "Hf", "second": "Ta", "second_percent": 22, "third": "Nb", "third_percent": 13, "fourth": "Al", "fourth_percent": 8, "nitrogen": 0}, "nominal_atomic_percent": {"Al": 2.55, "Hf": 18.18, "Nb": 4.15, "O": 68.1, "Ta": 7.02}, "method": "One cell of this glass, which learned potentials quenched from the melt and DFT then relaxed. One cell's values scatter about the glass's. Springs kept the hot anions from pairing. So fast a quench leaves more disorder than a real glass has, and the composition may really crystallise or unmix. VASP then calculated the cells in r²SCAN+rVV10 at one k-point, without spin. A cell counts as relaxed if no force is over 0.15 eV/Å. A learned potential proposes how the ions follow a strain or a field, and directions in which it slides are pinned. That can leave one cell's modulus a fifth too high. The moduli are Voigt's averages, an upper bound. Neighbours are counted within 1.32 times the cation's usual distance to its three nearest anions, and their means are over the cations. The mean bond length averages each kind of bond's median. The formation energy is from the elements' crystals and molecules, whose runs had their own cutoff and k-meshes, with no correction. The electrons' responses are plain r²SCAN's. The spectrum is of independent electrons on a finer mesh, with the empty bands raised by HSE06's shift. Tauc's line is fitted where α is 30,000 to 200,000 per cm, and no gap is given where it ends well below the cells' lowest transitions. The index is at 633 nm, from ε∞ in a finite field, with that spectrum's dispersion.", "check_against_measurements": {"summary": "Against measurements on dense films and bulk glasses of oxides and oxynitrides, this method's mean error, and its root-mean-square error in a change, were: density 1% low and 5% (45 cases); Young's modulus 18% low and 21% (29 cases); index 1% high and 3% (34 cases); dielectric constant κ 3% low and 37% (76 cases); Tauc gap 13% low and 23% (31 cases, and 1 with no value). Over amorphous materials of all sorts, they were 1% high and 2% for 50 bond lengths, and 1% high and 13% for 53 coordination numbers. No formation energy or thermal conductivity was compared.", "properties": {"density": {"bar": "met", "least_change_taken_as_resolved": "12%"}, "Young's modulus": {"bar": "missed, with an error in a change of 21% (23% among films), against a bar of 11% and 64% for predicting no change", "least_change_taken_as_resolved": "26%"}, "refractive index": {"bar": "missed, with an error in a change of 4.1% among films, against a bar of 3.5% and 19% for predicting no change", "least_change_taken_as_resolved": "7%"}, "dielectric constant κ": {"bar": "missed, with an error in a change of 37% (45% among films), against a bar of 15% and 90% for predicting no change", "least_change_taken_as_resolved": "57%"}, "Tauc gap": {"bar": "missed, with an error in a change of 23%, against a bar of 9% and 39% for predicting no change", "least_change_taken_as_resolved": "26%"}, "mean bond length": {"bar": "missed, with an error in a change of 2.7% among films, against a bar of 2% and 22% for predicting no change", "least_change_taken_as_resolved": "4%"}, "mean coordination number": {"bar": "missed, with an error in a change of 13% (15% among films), against a bar of 10% and 69% for predicting no change", "least_change_taken_as_resolved": "17%"}}}, "atoms_in_the_cell": {"Al": 3, "Hf": 18, "Nb": 4, "O": 68, "Ta": 7}, "density_g_per_cm3": 7.881, "youngs_modulus_gpa": 120.684, "mean_coordination": 5.875, "mean_bond_length_angstrom": 2.036, "formation_energy_ev_per_atom": -3.376, "static_dielectric_constant": 18.5, "refractive_index": 2.078, "tauc_gap_ev": 4.612, "bulk_modulus_gpa": 102.131, "shear_modulus_gpa": 46.308, "electronic_dielectric_constant": 4.169, "hse06_gap_between_levels_at_gamma_ev": 4.508, "failures": [], "structure_from_the_learned_potential": {"cubic_cell_side_angstrom": 10.879, "positions_angstrom": {"Al": [[7.041, 2.781, 8.447], [1.099, 4.778, 2.859], [1.645, 4.665, 5.994]], "Hf": [[3.198, 6.942, 4.052], [7.688, 5.368, 6.756], [10.703, 8.343, 3.282], [10.191, 3.669, 8.389], [7.548, 3.144, 1.915], [10.239, 8.754, 0.028], [5.305, 7.963, 6.92], [4.371, 2.494, 9.707], [1.836, 9.356, 6.38], [2.133, 1.605, 7.322], [4.594, 4.127, 6.229], [1.928, 6.834, 0.531], [9.012, 8.679, 6.0], [1.529, 3.05, 0.273], [2.945, 10.773, 3.776], [10.784, 1.059, 2.204], [5.156, 6.417, 1.51], [10.267, 0.262, 8.411]], "Nb": [[7.939, 0.897, 10.563], [8.141, 5.673, 10.089], [9.784, 3.264, 4.564], [2.776, 10.369, 0.328]], "O": [[2.874, 4.631, 3.078], [8.355, 4.408, 0.494], [0.569, 4.251, 4.593], [0.683, 2.921, 2.24], [6.754, 10.067, 2.47], [1.474, 7.486, 6.927], [10.445, 8.498, 8.881], [3.856, 5.861, 10.813], [4.088, 4.246, 8.285], [8.642, 1.787, 8.922], [9.424, 6.763, 6.955], [2.324, 2.486, 9.271], [2.609, 8.83, 4.531], [7.627, 5.364, 4.705], [7.036, 7.149, 2.431], [3.065, 5.622, 5.607], [1.437, 9.022, 0.098], [0.024, 9.04, 5.303], [10.748, 3.114, 10.134], [5.75, 4.097, 1.96], [1.119, 6.585, 3.557], [9.963, 5.714, 9.421], [9.309, 9.331, 1.788], [6.171, 9.349, 8.125], [9.141, 3.75, 6.253], [7.255, 1.935, 3.59], [5.062, 6.022, 3.528], [6.339, 5.96, 10.838], [4.306, 6.95, 8.288], [6.445, 3.471, 6.91], [9.826, 10.741, 10.339], [1.434, 0.944, 0.652], [6.006, 3.73, 9.639], [5.656, 5.84, 6.188], [4.043, 1.19, 7.854], [10.139, 1.511, 4.126], [6.85, 6.215, 8.505], [5.579, 8.268, 0.744], [7.68, 10.14, 5.146], [9.141, 10.23, 7.245], [0.625, 4.905, 7.402], [2.613, 3.214, 6.259], [3.607, 3.126, 0.639], [9.063, 3.968, 3.069], [4.847, 0.084, 4.457], [3.681, 9.333, 9.769], [8.247, 4.227, 8.544], [2.133, 0.424, 5.569], [7.305, 10.052, 10.641], [8.947, 7.85, 4.092], [0.823, 10.286, 2.931], [9.016, 1.548, 1.281], [7.23, 7.613, 6.103], [1.531, 6.624, 9.521], [3.842, 9.473, 7.127], [1.283, 5.014, 1.063], [0.126, 7.433, 1.388], [5.024, 8.0, 4.886], [6.66, 1.826, 0.662], [6.222, 1.217, 9.035], [8.48, 7.545, 10.85], [0.095, 2.003, 7.49], [1.299, 10.602, 7.969], [3.325, 7.234, 2.014], [4.837, 3.236, 4.463], [3.486, 9.984, 1.925], [4.19, 0.637, 10.457], [3.204, 1.685, 2.9]], "Ta": [[4.773, 10.438, 8.682], [6.639, 0.209, 4.009], [5.03, 5.598, 9.312], [4.117, 3.308, 2.745], [0.227, 6.855, 8.171], [6.656, 6.874, 4.317], [7.297, 8.734, 1.207]]}}, "structure_relaxed_by_dft": {"cubic_cell_side_angstrom": 10.825, "positions_angstrom": {"Al": [[7.06, 2.928, 8.466], [0.912, 4.473, 2.885], [1.517, 4.516, 5.93]], "Hf": [[3.059, 6.776, 4.086], [7.69, 5.348, 6.661], [0.06, 8.369, 3.3], [10.132, 3.412, 8.218], [7.628, 3.25, 1.792], [10.111, 8.55, 0.045], [5.366, 7.89, 6.903], [4.41, 2.485, 9.744], [1.978, 9.287, 6.372], [2.201, 1.507, 7.357], [4.522, 4.057, 6.222], [1.822, 6.668, 0.57], [9.015, 8.646, 5.861], [1.501, 2.957, 0.281], [3.044, 10.694, 3.749], [10.69, 0.792, 2.142], [5.02, 6.29, 1.52], [10.304, 10.74, 8.404]], "Nb": [[7.787, 0.924, 10.455], [8.023, 5.856, 9.992], [9.429, 3.097, 4.44], [2.75, 10.216, 0.26]], "O": [[2.727, 4.446, 3.169], [8.296, 4.595, 0.447], [0.403, 4.017, 4.605], [0.735, 2.673, 2.186], [6.982, 10.258, 2.367], [1.567, 7.419, 6.96], [10.641, 8.658, 8.8], [3.775, 5.792, 10.747], [4.072, 4.163, 8.283], [8.58, 1.966, 8.945], [9.413, 6.777, 6.954], [2.376, 2.388, 9.263], [2.607, 8.718, 4.467], [7.638, 5.257, 4.595], [6.746, 7.288, 2.466], [2.984, 5.484, 5.657], [1.465, 8.797, 0.124], [0.126, 9.024, 5.387], [10.77, 3.408, 10.009], [5.769, 4.16, 1.911], [1.064, 6.467, 3.667], [9.753, 6.533, 9.751], [9.902, 9.661, 1.778], [6.279, 9.283, 8.051], [9.034, 3.613, 6.233], [7.493, 2.216, 3.692], [4.903, 5.815, 3.536], [6.239, 6.173, 10.73], [4.196, 6.896, 8.161], [6.453, 3.537, 6.935], [9.371, 10.494, 10.189], [1.313, 0.782, 0.485], [6.043, 3.85, 9.639], [5.634, 5.76, 6.095], [4.141, 1.161, 7.825], [9.995, 1.399, 4.032], [6.746, 6.285, 8.365], [5.131, 8.256, 0.793], [7.715, 10.158, 5.054], [9.056, 10.172, 7.157], [0.497, 4.859, 7.359], [2.559, 3.129, 6.264], [3.578, 3.164, 0.667], [9.28, 4.02, 2.846], [5.03, 0.114, 4.366], [3.694, 9.261, 9.633], [8.367, 4.458, 8.527], [2.323, 0.375, 5.586], [6.684, 10.165, 10.509], [9.086, 7.982, 3.941], [1.087, 10.351, 3.103], [8.942, 1.615, 1.127], [7.246, 7.52, 5.943], [1.458, 6.34, 9.484], [3.975, 9.414, 7.072], [1.208, 4.874, 1.149], [0.047, 7.297, 1.445], [4.952, 7.87, 4.885], [6.549, 1.912, 0.696], [6.239, 1.347, 9.012], [8.141, 7.851, 0.153], [0.122, 1.735, 7.535], [1.479, 10.455, 7.982], [3.197, 7.05, 2.056], [4.877, 3.162, 4.478], [3.478, 9.908, 1.872], [4.18, 0.61, 10.419], [3.366, 1.631, 2.825]], "Ta": [[4.894, 10.387, 8.682], [6.785, 0.395, 3.956], [4.944, 5.606, 9.235], [4.125, 3.31, 2.754], [0.266, 6.831, 8.126], [6.473, 6.714, 4.281], [6.796, 8.839, 1.091]]}}, "run_times": ["melt and quench on the learned potential PET-MAD-S 1.6 (with VASP's single points, to correct its pressure), 6 runs (100 to 104 atoms): 5,969 to 7,683 s each on 4 vCPUs (AMD EPYC).", "r²SCAN+rVV10 relaxation in VASP, 6 runs (100 to 104 atoms): 350 to 3,023 s each on 16 vCPUs (AMD EPYC, Intel Xeon).", "r²SCAN response to a field in VASP, 4 runs (100 to 103 atoms): 1,113 to 2,575 s each on 16 vCPUs (AMD EPYC, Intel Xeon).", "r²SCAN+rVV10 force constants in VASP, 4 runs (100 to 103 atoms): 650 to 1,456 s each on 16 vCPUs (AMD EPYC).", "r²SCAN+rVV10 elastic constants in VASP, 6 runs (100 to 104 atoms): 898 to 2,102 s each on 16 vCPUs (AMD EPYC, Intel Xeon).", "HSE06 levels in VASP, 4 runs (100 to 103 atoms): 271 to 309 s each on 16 vCPUs (AMD EPYC).", "r²SCAN optical spectrum in VASP, 4 runs (100 to 103 atoms): 517 to 947 s each on 16 vCPUs (AMD EPYC, Intel Xeon)."]}